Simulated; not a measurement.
{"formula": "Ca2ZnMoN4", "space_group": "Pmn2_1", "property": "band gap", "method": {"name": "HSE06, without phonons or spin–orbit coupling, but for the values that name the coupling", "program": "dft", "known_error": "In our tests on 150 semiconductors to which it gave 1 to 4 eV, HSE06 missed the measured gap by 0.3 eV on average, and was up to about 1 eV too narrow in ionic ones."}, "notes": ["HSE06's band edges were sought on its k-mesh, at points where the ground state's bands lie at or near their edges, and where its own levels pointed to a narrower gap. So a place that symmetry doesn't fix is usually taken from those bands, and is only rough.", "Coordinates of k are in the reciprocal axes of the conventional cell."], "values": {"band_gap_eV": 3.35, "gap_type": "indirect", "valence_top_at": "zone-boundary point k = (0.5, 0.5, 0)", "conduction_bottom_at": "near k = (0, 0.3, 0)", "least_direct_gap_eV": 3.44, "least_direct_gap_at": "near k = (0, 0.33, 0)", "band_gap_with_spin_orbit_eV": 3.34}, "structure": {"cell": {"a": 6.979, "b": 6.316, "c": 5.451}, "sites": [["Ca", "4b", 0.2477, 0.1837, 0], ["Zn", "2a", 0, 0.3357, 0.4855], ["Mo", "2a", 0, 0.661, 0.9794], ["N", "2a", 0, 0.3984, 0.1231], ["N", "2a", 0, 0.6223, 0.6465], ["N", "4b", 0.2296, 0.8106, 0.0518]], "relaxed_in": "r²SCAN", "starting_structure": "a calculated one from the Alexandria database"}, "ground_state": {"method": "r²SCAN", "program": "dft", "energy_above_hull_meV_per_atom": 41, "band_gap_eV": 2.62, "magnetic_order": "none"}, "notes_on_the_results": {"notes": ["The gap with spin–orbit coupling is HSE06's, less the 0.01 eV that the coupling takes from the gap in r²SCAN on this structure."]}, "run_times": {"this_property": ["HSE06 single point with band energies (16 atoms, 54 k-points, bands at 9 k-points): 38 s on 16 vCPUs (AMD EPYC).", "r²SCAN+SOC single point with band energies (16 atoms, 48 k-points, with a search for the band edges over many further k-points): 56 s on 16 vCPUs (AMD EPYC).", "Together these used 25 vCPU-minutes.", "Of these, the runs added for a study of the band edges with spin–orbit coupling (methods run: r²SCAN+SOC) used 15 vCPU-minutes.", "A calculation may also rest on runs that weren't added for it."]}}